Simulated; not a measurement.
{"formula": "B6O", "space_group": "R-3m", "property": "surface energy and band edges", "of": {"face": "(0 1 -1 2)", "termination": "B, with 2 B at 0.25 Å beneath it as cut"}, "method": {"name": "r²SCAN on a slab, with HSE06 for the band edges that are marked so", "program": "dft", "known_error": "In our tests on ten faces, ionisation energies were on average 0.4 eV off in HSE06 and 0.8 in r²SCAN, and up to 1.1 and 1.7 too low (MgO), and seven faces' affinities 0.3 and 0.4 eV off on average, and up to 0.9 and 1.2; the surface energy is untested."}, "notes": ["The band edges are the crystal's own, and leave out the face's states in the gap.", "The cut breaks 7.2 B–B (1.69 Å) and 7.2 B–O (1.49 Å) bonds per nm², for the two new faces together.", "The slab is bare and stoichiometric. A learned potential (PET-OMat) chose its cut and starting positions, from which r²SCAN relaxed it, with its middle held. A reconstruction may have been missed.", "The remaining notes are on the crystal's structure and ground state.", "The gap in r²SCAN is typically 20 to 30% too narrow, by our tests."], "structure": {"cell": {"a": 5.372, "c": 12.28}, "sites": [["B", "18h", 0.1105, 0.8895, 0.3875], ["B", "18h", 0.1581, 0.8419, 0.1404], ["O", "6c", 0, 0, 0.1218]], "relaxed_in": "r²SCAN", "starting_structure": "a measured one from the Crystallography Open Database", "slab": {"atoms": 70, "thickness_A": 18.5, "surface_cell": {"a": 5.14, "b": 5.37, "gamma": 90.0}}}, "values": {"surface_energy_J_per_m2": 2.85, "ionisation_energy_eV": 5.88, "electron_affinity_eV": 3.75, "ionisation_energy_hse06_eV": 6.2, "electron_affinity_hse06_eV": 3.39, "gap_at_face_eV": 1.84, "filled_surface_states_above_valence_top_eV": 0.29, "tensile_surface_stress_averaged_over_directions_N_per_m": -1.8, "outer_atoms_move_out_from_slab_middle_A": {"B": -0.13}}, "ground_state": {"method": "r²SCAN", "program": "dft", "energy_above_hull_meV_per_atom": 0, "magnetic_order": "none"}, "run_times": {"this_property": ["The learned potential PET-OMat, first guess at the structure, which DFT may not use (14 atoms): 8 s on 4 vCPUs (Intel Xeon).", "The learned potential PET-OMat, screening and relaxations of candidate slabs, 3 runs (at most 128 atoms): from 2.0 min (1 face) to 5.5 min (12 faces) on 16 vCPUs, summing to 9.9 min.", "r²SCAN relaxation in a fixed cell, 7 runs (cell with vacuum): from 11 s (42 atoms, 16 k-points, 6 steps) to 38 s (70 atoms, 64 k-points, 4 steps) on 16 vCPUs (AMD EPYC), summing to 2.1 min.", "r²SCAN single point, 8 runs: from 13 s (70 atoms, 16 k-points, cell with vacuum) to 38 s (70 atoms, 121 k-points, cell with vacuum) on 16 vCPUs (AMD EPYC), summing to 2.9 min.", "r²SCAN single point, 7 runs: from 7 s (14 atoms, 96 k-points) to 30 s (42 atoms, 16 k-points, cell with vacuum) on 4 vCPUs (AMD EPYC), summing to 2.0 min.", "HSE06 single point with band energies (14 atoms, 108 k-points, bands at 2 k-points): 12 s on 16 vCPUs (AMD EPYC).", "r²SCAN single point with band energies, 2 runs (14 atoms, bands at 1 k-point): 5 s (4×4×4 k-mesh) and 6 s (108 k-points) on 4 vCPUs (AMD EPYC).", "r²SCAN single point with band energies, 2 runs (70 atoms, 16 k-points, cell with vacuum): 34 s (bands at 24 k-points) and 40 s (bands at 28 k-points) on 16 vCPUs (AMD EPYC).", "HSE06 single point, 3 runs (42 atoms, cell with vacuum): from 79 s (9 k-points) to 3.0 min (16 k-points) on 16 vCPUs (AMD EPYC), summing to 6.8 min.", "Together these used 6.3 vCPU-hours.", "These runs were for 3 cuts of its faces together."]}}